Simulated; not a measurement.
{"formula": "TiCr2Mn3", "space_group": "P4/mmm", "property": "magnetic ground state among collinear orders", "method": {"name": "r²SCAN", "program": "dft", "known_error": "On metals of V to Ni other than oxides and halides in our tests, it told rightly whether a magnet has a net moment or is an antiferromagnet in 82 of 96, made strong magnets' net moments 14% too large on average, and gave moments to 13 of 22 that have no magnetic order. Its competing phases and elements may have used any of our builds. Put on one zero, their energies agreed within 0.13 meV per atom in nine of ten, but about one magnetic run in fifty ended in another state."}, "notes": ["The moments are spins alone, and a site's is that within a sphere whose radius is about 0.4 of its atom's shortest bond.", "A label such as Mn1 counts that element's sites, in the structure's order.", "The polarisation is averaged over about 0.1 eV.", "Moments that are too large can reverse the polarisation's sign, as they do in iron.", "r²SCAN puts the magnetic metals Cr, Fe and Co too low in energy beside many of their compounds, so one that has been made can seem unstable, most of all where that element is among its competing phases.", "In our tests r²SCAN made most magnetic metals' net moments too large, a few by over half. A weak moment can be several times too large, and even a large one may not be real.", "r²SCAN's large moments on Cr or Mn made several metals' volumes over 5% too large in our tests."], "caution": "Some of these results are doubtful; see the notes after them.", "values": {"magnetic_order": "ferrimagnetic", "kind_of_order_is_decided_in_this_method": true, "net_moment_μB_per_formula_unit": 2.52, "magnetisation_T": 0.34, "site_moments_μB": {"Ti": -1.1, "Cr": -2.88, "Mn1": 3.63, "Mn2": 3.25}, "spin_polarisation_at_fermi_level_percent": 3, "list_of_orders": [{"order": "the ground state's order (spins opposed in all of the Cr–Mn2 pairs at 2.62 Å, all of the Cr–Mn1 pairs at 2.62 Å, none of the Cr–Cr pairs at 3.01 Å and none of the Mn2–Mn2 pairs at 3.27 Å)", "energy_meV_per_magnetic_atom": 0}, {"order": "spins opposed in all of the Cr–Mn2 pairs at 2.62 Å, all of the Cr–Mn1 pairs at 2.62 Å, none of the Cr–Cr pairs at 3.01 Å and all of the Mn2–Mn2 pairs at 3.27 Å", "energy_meV_per_magnetic_atom": 35}, {"order": "spins opposed in all of the Cr–Mn2 pairs at 2.62 Å, half of the Cr–Mn1 pairs at 2.62 Å, none of the Cr–Cr pairs at 3.01 Å and all of the Mn2–Mn2 pairs at 3.27 Å", "energy_meV_per_magnetic_atom": 204}]}, "structure": {"cell": {"a": 3.016, "c": 9.37}, "sites": [["Ti", "1a", 0, 0, 0], ["Cr", "2g", 0, 0, 0.3371], ["Mn", "1d", 0.5, 0.5, 0.5], ["Mn", "2h", 0.5, 0.5, 0.175]], "relaxed_in": "r²SCAN", "starting_structure": "a calculated one from the Alexandria database"}, "ground_state": {"method": "r²SCAN", "program": "dft", "energy_above_hull_meV_per_atom": 7}, "notes_on_the_results": {"notes": ["By their coarse meshes of k-points, the list's energies can be several meV off.", "Spins are opposed in all of the Cr–Mn2 pairs at 2.62 Å and in all of the Cr–Mn1 pairs at 2.62 Å.", "This is the lowest state found from 36 collinear starts. The list's distances and energies, per Cr or Mn atom, are from rougher runs with fewer k-points, on the structure relaxed from parallel spins. Some spins of a parallel start turned over by themselves, so there is no relaxed parallel state to compare with. The list leaves out further states, from +226 up."]}}